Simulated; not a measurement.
{"formula": "Ba3(VO)2(PO4)4", "space_group": "P-1", "property": "point defect", "of": {"defect": "interstitial O"}, "method": {"name": "HSE06 supercell at one k-point, with the atoms held where r²SCAN left them after a search in PBEsol, and corrected for its size", "program": "VASP 6.6.1, with our DFT code for the band gap and the permittivities, and pydefect 0.10.1 for the correction"}, "notes": ["Charges from +2 to −2 were calculated, in a supercell of 81 atoms whose images lie 10.8 Å apart. There, at one mean-value k-point, away from Γ, VASP relaxed 17 defect structures with PBEsol, and then, with r²SCAN, the best at each charge that the defect held. A relaxation stops, often at its first step in the second functional, once it is predicted to gain under 4 meV more in the first or 8 meV in the second, and that gain is counted. One that runs out of steps may have up to 50 meV left. The size correction (after Kumagai and Oba) uses a static permittivity of 8.5 to 15.4 by axis.", "Each charge's spin was chosen at a k-point that splits degenerate levels, and in PBEsol unless another came close there, so a higher one may be the true one. Only its likeliest places were calculated, so a lower one may have been missed. Only the nearest neighbours are listed, so longer bonds may be left out.", "The remaining notes are on the crystal's structure and ground state.", "The gap in r²SCAN is typically 20 to 30% too narrow, by our tests."], "caution": "Some of these results are doubtful; see the notes after them.", "values": {"host_band_gap_eV": 3.22, "stable_charges": [2, 1, 0, -2], "transition_levels": [{"charges": "+2/+1", "above_valence_band_eV": 0.35, "below_conduction_band_eV": 2.87}, {"charges": "+1/0", "above_valence_band_eV": 1.42, "below_conduction_band_eV": 1.8}, {"charges": "0/-2", "above_valence_band_eV": 2.36, "below_conduction_band_eV": 0.85}]}, "structure": {"cell": {"a": 4.747, "b": 8.826, "c": 9.494, "alpha": 89.07, "beta": 77.82, "gamma": 79.05}, "sites": [["Ba", "1a", 0, 0, 0], ["Ba", "2i", 0.421, 0.7863, 0.412], ["V", "2i", 0.2522, 0.5998, 0.7682], ["P", "2i", 0.1906, 0.6288, 0.1348], ["P", "2i", 0.2879, 0.1492, 0.2873], ["O", "2i", -0.0031, 0.7548, 0.2378], ["O", "2i", 0.0055, 0.2041, 0.2263], ["O", "2i", 0.0543, 0.4826, 0.1317], ["O", "2i", 0.2042, 0.1006, 0.4431], ["O", "2i", 0.2399, 0.5433, 0.6098], ["O", "2i", 0.2689, 0.6865, 0.9831], ["O", "2i", 0.4417, 0.2886, 0.2932], ["O", "2i", 0.4748, 0.575, 0.1959], ["O", "2i", 0.4717, 0.0162, 0.1895]], "relaxed_in": "r²SCAN", "starting_structure": "a guess, made by putting other elements into another crystal's structure, and relaxing or resizing it with learned potentials"}, "ground_state": {"method": "r²SCAN", "program": "our DFT code", "energy_above_hull_meV_per_atom": 0, "magnetic_order": "none"}, "notes_on_the_results": {"notes": ["VASP then ran HSE06 on five of the defect's structures and on the perfect cell, with the atoms held. Those are the states that were stable in r²SCAN or might become so, and the hybrid hasn't tested any other charge. The valence-band top is the perfect cell's highest level, moved by r²SCAN's step from its k-point to the true top, and the gap of 3.2 eV is HSE06's by our DFT code.", "As the Fermi level rises through the gap, the defect's charge goes from +2 to +1, then 0, then −2. (+2/+1) lies 0.35 eV above the valence-band top and 2.87 eV below the conduction-band bottom. (+1/0) lies 1.42 eV above the valence-band top and 1.80 eV below the conduction-band bottom. (0/−2) lies 2.36 eV above the valence-band top and 0.85 eV below the conduction-band bottom. It takes more than one electron at once (negative U), and there the charge −1 lies 0.50 eV higher.", "Counting from the valence-band top, the study from r²SCAN's energies, in the same gap, has (+2/+1) at 0.32 eV; (+1/0) at 1.39 eV; (0/−2) at 2.30 eV.", "At a charge of −2, it has 1 P at 1.51 Å, and one P atom has moved 1.0 Å towards it. At a charge of 0, it has 1 O at 1.49 Å. At a charge of +1, with one unpaired electron and 93% of the atoms' spin on two O, it has 1 O at 1.34 Å. At a charge of +2, it has 2 O at 1.51 Å, and 2 O atoms have moved 0.6 to 0.7 Å towards it.", "At a charge of +2, HSE06 leaves a force of 1.6 eV/Å, net of any in the perfect cell, on an atom, so that state might gain up to some tenths of an eV by relaxing.", "In the study in r²SCAN, the last hole at a charge of +2 is bound hardly more deeply, if at all, than one that traps itself in the perfect crystal, which gains 0.83 eV with its self-interaction avoided. So it may belong or pass to the host, and that charge may not be stable. In such a compound of V, HSE06's gap may be too wide as well as too narrow, and the levels' depths err with it."], "on_the_method": {"known_error": "This sort of defect wasn't checked systematically, but donors' levels deeper than 0.1 eV were 0.3 eV from measured ones on average, and anion vacancies' 0.5 eV."}}, "run_times": {"this_property": ["Our DFT code, r²SCAN single point (27 atoms, 36 k-points): 8 s on 16 vCPUs (Intel Xeon).", "Our DFT code, HSE06 single point with band energies (27 atoms, 36 k-points, bands at 3 k-points): 7.8 min on 32 vCPUs (Intel Xeon).", "Our DFT code, r²SCAN single point with band energies (27 atoms, 63 k-points, bands at 4 k-points): 11 s on 16 vCPUs (Intel Xeon).", "Our DFT code, r²SCAN DFPT Γ-point phonons, permittivity and Born charges with their ground state (27 atoms, 48 k-points, further k-points of its own for the field's response): 2.3 min on 16 vCPUs (Intel Xeon).", "pydefect, finite-size charge corrections, 20 runs: 2 to 4 s each on 4 vCPUs, summing to 49 s.", "Its runs, timed or not, include those on the perfect crystal, and the semilocal search for the defect's structures."]}}